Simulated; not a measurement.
{"formula": "SrPtH2Cl8", "space_group": "P-1", "property": "band gap", "method": {"name": "HSE06, without phonons or spin–orbit coupling, but for the values that name the coupling", "program": "dft", "known_error": "We have no test on such crystals, and in our tests on nine compounds of Pd, Pt or Ir without moments, none an oxide, fluoride or chloride, HSE06 missed the measured gap by 0.3 eV on average, either way."}, "notes": ["If this gap lies between the filled and the empty d levels of Pt, excitations within that shell can absorb light far below it.", "HSE06's band edges were sought on its k-mesh, at points where the ground state's bands lie at or near their edges, and where its own levels pointed to a narrower gap. So a place that symmetry doesn't fix is usually taken from those bands, and is only rough.", "The change that spin–orbit coupling makes to the gap is from HSE06 made self-consistent with it.", "Coordinates of k are in the reciprocal axes of the conventional cell."], "values": {"band_gap_eV": 3.05, "gap_type": "indirect", "valence_top_at": "zone-boundary point k = (0, 0.5, 0.5)", "conduction_bottom_at": "zone-boundary point k = (0.5, 0, 0.5)", "least_direct_gap_eV": 3.23, "least_direct_gap_at": "near k = (0.19, 0.54, 0.22)", "band_gap_with_spin_orbit_eV": 3.08, "least_direct_gap_with_spin_orbit_eV": 3.25}, "structure": {"cell": {"a": 6.198, "b": 6.316, "c": 7.918, "alpha": 84.7, "beta": 70.32, "gamma": 77.93}, "sites": [["Sr", "1a", 0, 0, 0], ["Pt", "1b", 0, 0, 0.5], ["H", "2i", 0.2666, 0.6041, 0.7197], ["Cl", "2i", 0.2228, 0.1317, 0.6377], ["Cl", "2i", 0.2319, 0.6564, 0.4879], ["Cl", "2i", 0.2582, 0.0889, 0.2223], ["Cl", "2i", 0.2865, 0.5673, 0.8868]], "relaxed_in": "r²SCAN+rVV10", "starting_structure": "a calculated one from the Alexandria database"}, "ground_state": {"method": "r²SCAN+rVV10", "program": "dft", "energy_above_hull_meV_per_atom": 49, "band_gap_eV": 1.96, "band_gap_with_spin_orbit_eV": 1.97, "magnetic_order": "none"}, "run_times": {"this_property": ["HSE06 single point with band energies, 2 runs (12 atoms): 10 s (18 k-points, bands at 3 k-points) and 36 s (45 k-points, bands at 10 k-points) on 16 vCPUs.", "HSE06+SOC single point with band energies (12 atoms, 18 k-points, bands at 3 k-points): 2.2 min on 16 vCPUs (Intel Xeon).", "Together these used 47 vCPU-minutes."]}}